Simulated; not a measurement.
{"conductor": "NbP (TaAs type)", "space_group": "I4_1md (109)", "shape": "a free-standing (100) film", "atoms_in_the_bare_cut's_repeat": "Nb8P8", "cover_on_the_upper_face": "F", "nominal_thickness_nm_at_r²SCAN's_lattice": 0.67, "series": ["The (100) films of NbP (TaAs type), with F on the upper face", "Covers on the 0.67 nm (100) film of NbP (TaAs type)"], "about": "The ballistic conductance counts the channels that are open along the current, with the atoms at rest. It's the most that this perfect periodic structure could pass, with ideal contacts, and isn't a resistivity: a real line conducts far less once it's longer than a mean free path, and roughness can scatter its surface's states most.", "method": "Plane-wave PAW DFT in VASP, in r²SCAN, PBEsol, RPBE and PBEsol+SOC, at 450 eV, with the datasets F, P and Nb_pv, about 13 Å of vacuum and no dipole correction. The structure is r²SCAN's, and in PBEsol and RPBE it's scaled evenly to that method's own bulk volume, without being relaxed again. PBEsol+SOC adds spin–orbit coupling to PBEsol's converged potential, without further self-consistency. The self-consistent run, which gives the work function, has a Gaussian smearing of 0.06 eV, and k-points that span 60 Å or more. In its fixed potential we took the bands and their slopes at 90 k-points in r²SCAN. Our own script then continued each level linearly across its cell of that mesh, found the chemical potential at 300 K, and averaged the number of open channels over the electrons' energies. The bulk's values are calculated likewise, along the same direction, with our tests' finer mesh and shorter step, which may still leave them a few per cent too high. The nominal thickness is that of a layer that holds the conductor's atoms at the bulk's mean volume for an atom. The adsorption energy is over the bare film and half of a molecule of F2, at 0 K and with no zero-point energy, so a negative one binds. 1 fΩ m² is 10⁻¹⁵ Ω m², and one quantum is 77.5 µS.", "structure_found_by": "It's a flat cut through the crystal. It keeps r²SCAN's bulk lattice along its plane, in the shortest repeat. PBEsol relaxed all its atoms, both as cut and from a shaken start with no symmetry. The shaken one ended no lower, to within 6 meV, so r²SCAN then relaxed the other. Longer repeats and other packings weren't searched, so it needn't be the lowest form, and a real film might reconstruct or break up. One F atom in each repeat was then set on the upper face at 6 places in turn, and the whole film was shaken and relaxed in PBEsol. Those ended up to 1.57 eV apart, and r²SCAN relaxed the lowest, in any symmetry that it nearly had and that cost it no energy. It did the same for the next that was over 0.02 eV higher, and this is the lower of the two. Other coverages, other orders and starts beneath the face weren't tried. The cover has one atom in each repeat of the bare film, or 2.6 per nm². It's perfectly ordered, so it changes the bands but scatters nothing. Its atoms lie 3.4 Å apart, in rows that are 11.5 Å apart and run at 0° to [010] and 90° to [001]. r²SCAN's relaxation has 0.1 eV of smearing, and k-points that span 40 Å or more. With those it also tried a start with parallel moments and one with mixed signs. No moment of 0.1 μB stayed that lowers the cell by 3 meV, so the final runs start with no spin.", "tests": "Our sums gave free electrons' exact conductance within 1% in one, two and three dimensions, but they can miscount at a node or a small gap, usually upwards, unless the mesh there is very fine. Several metals' bulk conductances are within about 1% of those that a second code, our DFT code, gave by another method, and CoSi's and CuAl2's within 3%. A finer mesh moved most tested bulks' by at most about 1%. In seven films, of Cu, Ru, Mo, NiAl, MoP, CoSi and NbAs, a cutoff of 600 eV, 5 Å more vacuum, denser k-points or a finer mesh for the bands moved r²SCAN's conductance by at most 1.1%, its excess energy by 0.4% and its work function by 0.03 eV (0.7%). ", "lab_check": "The conductance hasn't been checked against measurements. The work functions missed our check, on 24 clean faces of ten elements, in films of 1.5 nm or more, against Derry, Kern and Worth's recommended values (as arXiv:1902.07811 quotes them). On average r²SCAN's were 0.28 eV (5.9%) off, PBEsol's 0.20 eV (4.2%) and RPBE's 0.41 eV (8.7%), mostly too low, where our mark was 5%. Their changes between faces were 38 to 43% off, against a mark of 35%, though about 89% had the right sign.", "results": {"r²SCAN": {"ballistic_conductance_along": {"[010]": {"in_quanta_of_2e2_over_h_per_nm_of_width": 2.91, "per_area_of_the_cross_section_per_fOhm_m2": 0.336, "the_bulk's_per_fOhm_m2": 0.0568, "over_the_bulk's": 5.92, "over_the_bare_film's": 0.711, "quanta_with_the_chemical_potential_shifted_by_eV": {"-0.2": 3.4, "-0.1": 3.03, "+0.1": 3.5, "+0.2": 3.21}}, "[001]": {"in_quanta_of_2e2_over_h_per_nm_of_width": 2.14, "per_area_of_the_cross_section_per_fOhm_m2": 0.248, "the_bulk's_per_fOhm_m2": 0.0256, "over_the_bulk's": 9.7, "over_the_bare_film's": 0.898, "quanta_with_the_chemical_potential_shifted_by_eV": {"-0.2": 1.25, "-0.1": 1.89, "+0.1": 1.98, "+0.2": 1.5}}}, "density_of_states_at_the_chemical_potential_per_eV_and_atom_of_the_conductor": 0.463, "the_bulk's_density_of_states": 0.0444, "mean_of_the_two_faces'_work_functions_eV": 4.68, "adsorption_energy_eV_per_atom": -5.18}, "PBEsol": {"lengths_scaled_by": 0.9912, "ballistic_conductance_along": {"[010]": {"in_quanta_of_2e2_over_h_per_nm_of_width": 3.34, "per_area_of_the_cross_section_per_fOhm_m2": 0.389, "the_bulk's_per_fOhm_m2": 0.0604, "over_the_bulk's": 6.45, "over_the_bare_film's": 0.802, "quanta_with_the_chemical_potential_shifted_by_eV": {"-0.2": 3.84, "-0.1": 3.29, "+0.1": 3.72, "+0.2": 3.05}}, "[001]": {"in_quanta_of_2e2_over_h_per_nm_of_width": 2.22, "per_area_of_the_cross_section_per_fOhm_m2": 0.26, "the_bulk's_per_fOhm_m2": 0.0272, "over_the_bulk's": 9.54, "over_the_bare_film's": 0.944, "quanta_with_the_chemical_potential_shifted_by_eV": {"-0.2": 1.18, "-0.1": 1.8, "+0.1": 2.13, "+0.2": 1.78}}}, "density_of_states_at_the_chemical_potential_per_eV_and_atom_of_the_conductor": 0.547, "the_bulk's_density_of_states": 0.0478, "mean_of_the_two_faces'_work_functions_eV": 4.65, "adsorption_energy_eV_per_atom": -4.94}, "RPBE": {"lengths_scaled_by": 1.0047, "ballistic_conductance_along": {"[010]": {"in_quanta_of_2e2_over_h_per_nm_of_width": 3.12, "per_area_of_the_cross_section_per_fOhm_m2": 0.359, "the_bulk's_per_fOhm_m2": 0.0584, "over_the_bulk's": 6.15, "over_the_bare_film's": 0.763, "quanta_with_the_chemical_potential_shifted_by_eV": {"-0.2": 3.73, "-0.1": 3.22, "+0.1": 3.6, "+0.2": 2.97}}, "[001]": {"in_quanta_of_2e2_over_h_per_nm_of_width": 2.15, "per_area_of_the_cross_section_per_fOhm_m2": 0.248, "the_bulk's_per_fOhm_m2": 0.0266, "over_the_bulk's": 9.31, "over_the_bare_film's": 0.905, "quanta_with_the_chemical_potential_shifted_by_eV": {"-0.2": 1.16, "-0.1": 1.79, "+0.1": 2.0, "+0.2": 1.49}}}, "density_of_states_at_the_chemical_potential_per_eV_and_atom_of_the_conductor": 0.536, "the_bulk's_density_of_states": 0.0503, "mean_of_the_two_faces'_work_functions_eV": 4.5, "adsorption_energy_eV_per_atom": -4.61}, "PBEsol+SOC": {"lengths_scaled_by": 0.9912, "ballistic_conductance_along": {"[010]": {"in_quanta_of_2e2_over_h_per_nm_of_width": 3.33, "per_area_of_the_cross_section_per_fOhm_m2": 0.388, "the_bulk's_per_fOhm_m2": 0.054, "over_the_bulk's": 7.19, "over_the_bare_film's": 0.818, "quanta_with_the_chemical_potential_shifted_by_eV": {"-0.2": 3.83, "-0.1": 3.29, "+0.1": 3.71, "+0.2": 3.06}}, "[001]": {"in_quanta_of_2e2_over_h_per_nm_of_width": 2.21, "per_area_of_the_cross_section_per_fOhm_m2": 0.258, "the_bulk's_per_fOhm_m2": 0.0248, "over_the_bulk's": 10.4, "over_the_bare_film's": 0.964, "quanta_with_the_chemical_potential_shifted_by_eV": {"-0.2": 1.18, "-0.1": 1.8, "+0.1": 2.11, "+0.2": 1.71}}}, "density_of_states_at_the_chemical_potential_per_eV_and_atom_of_the_conductor": 0.548, "the_bulk's_density_of_states": 0.0472}}, "agreement_on_the_conductance_per_area": {"[010]": {"range_across_methods_as_percent_of_their_mean": 14, "it_is": "above the bulk's in every method"}, "[001]": {"range_across_methods_as_percent_of_their_mean": 5, "it_is": "above the bulk's in every method"}}, "inside_the_film": {"about": "In r²SCAN. The shares of the conductance along [010] weigh each state by its projections on the atoms' spheres, which favour d orbitals.", "layers": 4, "spacings_of_the_top_layers_in_the_bulk_and_here_A": [[1.675, 1.548], [1.675, 1.745], [1.675, 1.549]], "the_cover": {"atoms_per_nm2": 2.6, "height_over_the_conductor's_highest_atom_A": 1.08, "bonds_within_1.25_times_its_shortest_A": {"Nb": [2.27, 2.27, 2.32]}, "percent_of_the_conductance": 0.7}, "percent_of_the_conductance_by_layer_from_the_top": [["Nb2P2", 25.1], ["Nb2P2", 18.1], ["Nb2P2", 21.5], ["Nb2P2", 34.6]]}, "structure_in_r²SCAN": {"repeat_A": [[3.3501, 0.0, 0.0], [0.0, 11.4742, 0.0]], "currents'_directions": {"[010]": [1.0, 0.0, 0.0], "[001]": [0.0, -1.0, 0.0]}, "atoms_A": [["P", -0.006, 1.873, 7.342], ["P", 1.669, 10.29, 7.448], ["Nb", -0.006, 8.476, 7.702], ["Nb", 1.669, 6.025, 7.667], ["P", 1.669, 7.705, 9.384], ["P", -0.006, 4.922, 9.122], ["Nb", 1.669, 2.93, 8.913], ["Nb", -0.006, 0.011, 8.936], ["P", -0.006, 2.001, 10.544], ["P", 1.669, 10.624, 10.774], ["Nb", -0.006, 8.637, 11.032], ["Nb", 1.669, 5.718, 10.984], ["P", 1.669, 7.581, 12.591], ["P", -0.006, 4.522, 12.442], ["Nb", 1.669, 2.689, 12.258], ["Nb", -0.006, 0.311, 12.234], ["F", 1.669, 0.844, 13.67]]}, "run_times": ["r²SCAN relaxation of a bulk crystal, in VASP, 2 runs (4 atoms): 45 to 303 s each on 16 vCPUs (AMD EPYC, Intel Xeon).", "r²SCAN bands of a bulk crystal, in VASP (4 atoms): 7,764 s on 32 vCPUs (AMD EPYC).", "PBEsol relaxation of a bulk crystal, in VASP, 2 runs (4 atoms): 20 to 93 s each on 16 vCPUs (AMD EPYC).", "PBEsol bands of a bulk crystal, in VASP (4 atoms): 2,304 s on 32 vCPUs (AMD EPYC).", "RPBE relaxation of a bulk crystal, in VASP, 2 runs (4 atoms): 23 to 115 s each on 16 vCPUs (AMD EPYC).", "RPBE bands of a bulk crystal, in VASP (4 atoms): 3,705 s on 32 vCPUs (AMD EPYC).", "PBEsol bands with spin–orbit coupling of a bulk crystal, in VASP (4 atoms): 16,345 s on 32 vCPUs (Intel Xeon).", "PBEsol relaxation of a film, in VASP, 10 runs (16 to 17 atoms): 91 to 2,687 s each on 32 vCPUs (AMD EPYC, Intel Xeon).", "r²SCAN relaxation of a film, in VASP, 4 runs (16 to 17 atoms): 816 to 1,042 s each on 32 vCPUs (AMD EPYC, Intel Xeon).", "r²SCAN single point of a film, in VASP, 7 runs (16 to 17 atoms): 225 to 973 s each on 32 vCPUs (AMD EPYC, Intel Xeon).", "r²SCAN bands of a film, in VASP, 2 runs (16 to 17 atoms): 1,500 to 1,806 s each on 32 vCPUs (AMD EPYC).", "r²SCAN single point of a bulk crystal, in VASP (4 atoms): 216 s on 16 vCPUs (Intel Xeon).", "PBEsol bands of a film, in VASP (16 atoms): 1,101 s on 16 vCPUs (AMD EPYC).", "PBEsol single point of a bulk crystal, in VASP (4 atoms): 53 s on 16 vCPUs (Intel Xeon).", "RPBE bands of a film, in VASP, 2 runs (16 to 17 atoms): 464 to 850 s each on 32 vCPUs (AMD EPYC).", "RPBE single point of a bulk crystal, in VASP (4 atoms): 102 s on 16 vCPUs (AMD EPYC).", "PBEsol bands with spin–orbit coupling of a film, in VASP (16 atoms): 4,881 s on 16 vCPUs (Intel Xeon).", "PBEsol relaxation of a film, in VASP, which ended unfinished (17 atoms): 3,232 s on 32 vCPUs (AMD EPYC).", "r²SCAN relaxation of a molecule, in VASP, 2 runs (2 atoms): 22 to 31 s each on 16 vCPUs (AMD EPYC).", "r²SCAN single point of a molecule, in VASP (2 atoms): 42 s on 16 vCPUs (AMD EPYC).", "PBEsol bands of a film, in VASP (17 atoms): 1,332 s on 32 vCPUs (AMD EPYC).", "PBEsol single point of a film, in VASP (16 atoms): 518 s on 16 vCPUs (AMD EPYC).", "PBEsol relaxation of a molecule, in VASP, 2 runs (2 atoms): 6 to 47 s each on 16 vCPUs (AMD EPYC).", "PBEsol single point of a molecule, in VASP (2 atoms): 12 s on 16 vCPUs (AMD EPYC).", "RPBE single point of a film, in VASP (16 atoms): 167 s on 32 vCPUs (AMD EPYC).", "RPBE relaxation of a molecule, in VASP, 2 runs (2 atoms): 8 to 17 s each on 16 vCPUs (AMD EPYC).", "RPBE single point of a molecule, in VASP (2 atoms): 12 s on 16 vCPUs (AMD EPYC).", "PBEsol bands with spin–orbit coupling of a film, in VASP (17 atoms): 3,276 s on 32 vCPUs (Intel Xeon)."]}